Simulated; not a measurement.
{"formula": "NiCu3", "space_group": "R-3m", "property": "magnetic moments under pressure", "method": {"name": "r²SCAN, from cells of slightly less and more volume with the shape and atoms relaxed, at 0 K", "program": "dft", "known_error": "In our tests of r²SCAN on three strongly magnetic metals, the net moment's fall with pressure was within 12% of the measured one in two of them, but three times too small in YFe₂, and in 29 crystals whose d ln m/d ln V was 1 or more, another meta-GGA found no magnetic order in half, and typically differed by a factor of two in the rest."}, "caution": "The crystal's structure or ground state is in some doubt; see the notes after the results.", "values": {"log_moment_slope_with_log_volume": 1.93, "hydrostatic_bulk_modulus_GPa": 178}, "structure": {"cell": {"a": 2.503, "c": 24.64}, "sites": [["Ni", "3a", 0, 0, 0], ["Cu", "3b", 0, 0, 0.5], ["Cu", "6c", 0, 0, 0.251]], "relaxed_in": "r²SCAN", "starting_structure": "a calculated one from the Alexandria database"}, "ground_state": {"method": "r²SCAN", "program": "dft", "energy_above_hull_meV_per_atom": 16, "magnetic_order": "ferromagnetic", "kind_of_order_is_decided_in_this_method": false}, "notes_on_the_results": {"notes": ["With 2% less and more volume (steps of 0.02 in ln V), and the shape and atoms relaxed, in the same magnetic order, the pressure changes by +3.75 and −3.39 GPa, which is a bulk modulus of 178 GPa. Each 1% of volume changes a by 0.33% and c by 0.33%.", "The integral of the spin density's size, which is 0.12 μB per atom, changes by −3.91% when squeezed and by +3.81% when stretched, so d ln m/d ln V is 1.93. The net moment changes by −0.011 and +0.010 μB per formula unit.", "The remaining notes are on the crystal's structure and ground state.", "The magnetic order is undecided, since the lowest states are too close to rank with confidence. DFT often gives a metal weak moments that the real one lacks, so this one's may not be real."]}, "run_times": {"this_property": ["r²SCAN relaxation in a fixed cell, 5 runs (4 atoms, 5,488 k-points, spin-polarised): from 12 s (1 step) to 24 s (3 steps) on 16 vCPUs (AMD EPYC), summing to 93 s."]}}